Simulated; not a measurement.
{"formula": "ZrNiRuZn", "space_group": "Pmmm", "property": "Mössbauer parameters", "of": {"nucleus": "99Ru"}, "method": {"name": "r²SCAN", "program": "dft", "known_error": "In our tests its isomer shifts missed 11 measured ones by 0.06 mm/s on average, of a range of 1.9."}, "notes": ["The parameters are for atoms at rest. Velocities are for the γ ray of 89.4 keV. The coupling is eQVzz, for the excited level's tabulated quadrupole moment Q of +231 mb (Stone, IAEA, INDC(NDS)-0833, 2021).", "The isomer shift is against Ru metal, from the density at the nucleus by a straight line that is fitted to the measured shifts of 11 sites. Four of those are complex ions, which we calculated in salts of our own choice. We haven't compared this nucleus's calculated couplings with measured ones."], "values": {"sites": {"Ru": {"isomer_shift_mm_per_s": -0.26, "quadrupole_coupling_mm_per_s": -0.75, "Vzz_1e21_V_per_m2": -9.71, "asymmetry": 0.38, "Vzz_axis": "along c"}}}, "structure": {"cell": {"a": 3.419, "b": 4.063, "c": 4.17}, "sites": [["Zr", "1a", 0, 0, 0], ["Ni", "1d", 0.5, 0, 0.5], ["Ru", "1f", 0.5, 0.5, 0], ["Zn", "1g", 0, 0.5, 0.5]], "relaxed_in": "r²SCAN", "starting_structure": "a calculated one from the Alexandria database"}, "ground_state": {"method": "r²SCAN", "program": "dft", "energy_above_hull_meV_per_atom": 66, "magnetic_order": "none"}, "notes_on_the_results": {"notes": ["By Löwdin's projections, Ru's d orbitals hold 7.68 electrons, and dxy + dx²−y² − (dxz + dyz)/2 − dz² is −0.05, with z along the axis of Vzz. These counts move charge from anions to cations, so they compare only between sites with like neighbours, and to about 0.03 electron. A positive imbalance makes Vzz more positive, but uneven p orbitals, which aren't counted, often outweigh it."]}, "run_times": {"this_property": ["r²SCAN single point with electric field gradients, 2 runs (4 atoms): 13 s (6,664 k-points) and 31 s (16,606 k-points) on 16 vCPUs (AMD EPYC).", "r²SCAN single point (4 atoms, 3,696 k-points): 34 s on 4 vCPUs (AMD EPYC).", "Together these used 14 vCPU-minutes."]}}